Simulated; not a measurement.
{"formula": "Mg3Pt2Zn4", "space_group": "P-3m1", "property": "relaxed structure and formation energy", "method": {"name": "r²SCAN", "program": "our DFT code", "known_error": "On alloys and other crystals with few anions or none in our tests, it missed measured formation enthalpies by 0.05 eV per atom and volumes by 1.5% on average. Its competing phases and elements may have used any of our builds. Put on one zero, their energies agreed within 0.13 meV per atom in nine of ten, but about one magnetic run in fifty ended in another state."}, "notes": ["A learned potential took the relaxation's first steps, and DFT finished it. No distortion of lower symmetry was looked for, except any that an order of spins or orbitals brings, so the crystal may be unstable against one.", "The values with spin–orbit coupling rest on a further run, with no atom moved. All the others leave it out. In our tests on six compounds, our DFT code and VASP differed by 0.01 eV per atom on average in the coupling's effect on the formation energy.", "The hull is built from a list of measured and predicted phases of these elements, in the same method. Most of those were relaxed by a learned potential and then loosely by DFT, which in a few left the potential's cell as it was.", "In our tests the cohesive energies of 22 transition metals missed by 0.4 eV per atom on average, and a compound carries its elements' errors in proportion.", "The states at the Fermi level are averaged over about 0.1 eV.", "A label such as Mg1 counts that element's sites, in the structure's order.", "The formation energy is relative to hcp Mg, fcc Pt and hcp Zn.", "Our list of phases has no other structure of this formula, so none was compared."], "values": {"formation_energy_eV_per_atom": -0.448, "energy_above_hull_meV_per_atom": 103, "cohesive_energy_eV_per_atom": 2.93, "band_gap_eV": 0.0, "states_at_fermi_level_per_eV_per_atom": 0.24, "unenhanced_sommerfeld_coefficient_mJ_per_K2_per_mol_of_atoms": 0.57, "density_g_per_cm3": 8.81, "volume_Å3_per_atom": 15.18, "magnetic_order": "none", "formation_energy_with_spin_orbit_eV_per_atom": -0.435, "band_gap_with_spin_orbit_eV": 0.0, "states_at_fermi_level_with_spin_orbit_per_eV_per_atom": 0.25, "dimensions_of_bonding": 3, "is_polar": false, "nearest_neighbours_Å": {"Mg–Zn": 2.64, "Pt–Zn": 2.67}, "neighbours": {"Mg1": "8 Zn (6 at 2.67 and 2 at 2.68 Å) and 6 Pt at 3.15 Å", "Mg2": "4 Zn (1 at 2.64 and 3 at 2.66 Å), 4 Pt (1 at 2.82 and 3 at 3.00 Å) and 3 Mg at 2.83 Å", "Pt": "7 Zn (4 at 2.67 and 3 at 2.75 Å) and 7 Mg (1 at 2.82, 3 at 3.00 and 3 at 3.15 Å)", "Zn1": "4 Mg (3 at 2.66 and 1 at 2.68 Å), 3 Pt at 2.67 Å and 4 Zn (1 at 2.76 and 3 at 3.16 Å)", "Zn2": "4 Mg (1 at 2.64 and 3 at 2.67 Å), 4 Pt (1 at 2.67 and 3 at 2.75 Å) and 6 Zn (3 at 3.02 and 3 at 3.16 Å)"}, "lowest_mixture_of_other_formulas": [{"formula": "Mg2PtZn3", "space_group": "R-3m", "share_of_atoms": 0.667, "formation_energy_eV_per_atom": -0.485, "structure_is_from": "Alexandria"}, {"formula": "MgPtZn", "space_group": "Imma", "share_of_atoms": 0.333, "formation_energy_eV_per_atom": -0.683, "structure_is_by_analogy": true}], "energy_above_that_mixture_meV_per_atom": 103}, "structure": {"cell": {"a": 4.407, "c": 8.121}, "sites": [["Mg", "1a", 0, 0, 0], ["Mg", "2d", "1/3", "2/3", 0.4244], ["Pt", "2d", "1/3", "2/3", 0.7714], ["Zn", "2c", 0, 0, 0.3301], ["Zn", "2d", "1/3", "2/3", 0.0998]], "relaxed_in": "r²SCAN", "before_relaxation": {"source": "a calculated one from the Alexandria database", "space_group": "P-3m1", "cell": {"a": 4.457, "c": 8.204}, "sites": [["Mg", "1a", 0, 0, 0], ["Mg", "2d", "1/3", "2/3", 0.4238], ["Pt", "2d", "1/3", "2/3", 0.7693], ["Zn", "2c", 0, 0, 0.3279], ["Zn", "2d", "1/3", "2/3", 0.1]]}}, "notes_on_the_results": {"notes": ["No lower state came from starting with parallel spins."]}, "run_times": {"relaxation_and_ground_state": ["The learned potential PET-MAD, first guess at the structure, which DFT may not use (9 atoms): 9 s on 4 vCPUs (Intel Xeon).", "Our DFT code, r²SCAN single point, 5 runs (9 atoms): from 9 s (75 k-points, spin-polarised) to 21 s (726 k-points) on 4 vCPUs (Intel Xeon), summing to 68 s.", "Our DFT code, r²SCAN relaxation, 2 runs (9 atoms, 5 steps): 12 s (375 k-points) and 17 s (726 k-points) on 16 vCPUs (Intel Xeon).", "Our DFT code, r²SCAN single point with band energies (9 atoms, 375 k-points, bands at 208 k-points): 7 s on 16 vCPUs (AMD EPYC).", "Our DFT code, r²SCAN single point with density of states (9 atoms, 196 k-points, 1,568-point k-mesh for the density of states): 6 s on 16 vCPUs (AMD EPYC).", "Our DFT code, r²SCAN+SOC single point with density of states (9 atoms, 196 k-points, 1,568-point k-mesh for the density of states): 30 s on 16 vCPUs (Intel Xeon).", "Together these used 24 vCPU-minutes."]}}